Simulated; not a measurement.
{"formula": "Ca3PdSn3", "space_group": "C2/m", "property": "relaxed structure and formation energy", "method": {"name": "r²SCAN", "program": "dft", "known_error": "On alloys and other crystals with few anions or none in our tests, it missed measured formation enthalpies by 0.05 eV per atom and volumes by 1.5% on average. Its competing phases and elements may have used any of our builds. Put on one zero, their energies agreed within 0.13 meV per atom in nine of ten, but about one magnetic run in fifty ended in another state."}, "notes": ["A learned potential took the relaxation's first steps, and DFT finished it. No distortion of lower symmetry was looked for, except any that an order of spins or orbitals brings, so the crystal may be unstable against one.", "The values with spin–orbit coupling rest on a further run, with no atom moved. All the others leave it out.", "The hull is built from a list of measured and predicted phases of these elements, in the same method. Most of those were relaxed by a learned potential and then loosely by DFT, which in a few left the potential's cell as it was.", "In our tests the cohesive energies of 22 transition metals missed by 0.4 eV per atom on average, and a compound carries its elements' errors in proportion.", "The states at the Fermi level are averaged over about 0.1 eV.", "A label such as Ca1 counts that element's sites, in the structure's order.", "The formation energy is relative to fcc Ca, fcc Pd (ferromagnetic in r²SCAN, unlike the real metal; the moments lower that metal by about 10 meV per Pd atom) and grey Sn.", "Our list of phases has no other structure of this formula, so none was compared.", "r²SCAN puts grey tin, the reference for Sn, about 0.1 eV per atom too far below white tin, the metal (against the real difference in Mehl et al., arXiv:2010.07168). So a metal's formation energy can be about 0.1 eV too high for each Sn atom, as our fit to measured intermetallics also finds, with a wide scatter. That changes its energy above the hull only where elemental Sn is a competing phase."], "values": {"formation_energy_eV_per_atom": -0.795, "energy_above_hull_meV_per_atom": 0, "cohesive_energy_eV_per_atom": 3.67, "band_gap_eV": 0.0, "states_at_fermi_level_per_eV_per_atom": 0.29, "unenhanced_sommerfeld_coefficient_mJ_per_K2_per_mol_of_atoms": 0.69, "density_g_per_cm3": 5.11, "volume_Å3_per_atom": 27.05, "magnetic_order": "none", "formation_energy_with_spin_orbit_eV_per_atom": -0.795, "band_gap_with_spin_orbit_eV": 0.0, "states_at_fermi_level_with_spin_orbit_per_eV_per_atom": 0.29, "dimensions_of_bonding": 3, "is_polar": false, "nearest_neighbours_Å": {"Pd–Sn": 2.69, "Sn–Sn": 2.89, "Ca–Sn": 3.2}, "neighbours": {"Ca1": "7 Sn at 3.23 to 3.48 Å, 4 Pd (1 at 3.27, 2 at 3.32 and 1 at 3.46 Å) and 2 Ca at 3.77 and 3.80 Å", "Ca2": "7 Sn at 3.20 to 3.37 Å and 2 Ca at 3.73 and 3.79 Å", "Ca3": "6 Sn at 3.23 to 3.32 Å, 2 Pd at 3.36 Å and 2 Ca at 3.73 and 3.77 Å", "Pd": "4 Sn (2 at 2.69, 1 at 2.75 and 1 at 2.82 Å) and 6 Ca at 3.27 to 3.46 Å", "Sn1": "3 Pd (2 at 2.69 and 1 at 2.82 Å), 1 Sn at 3.04 Å and 6 Ca at 3.23 to 3.48 Å", "Sn2": "2 Sn at 2.89 and 2.91 Å and 7 Ca at 3.20 to 3.37 Å", "Sn3": "1 Pd at 2.75 Å, 1 Sn at 2.91 Å and 7 Ca at 3.23 to 3.33 Å"}, "shortest_distances_of_other_pairs_Å": {"Pd–Pd": 3.95}, "lowest_mixture_of_other_formulas": [{"formula": "CaSn", "space_group": "Cmcm", "share_of_atoms": 0.571, "formation_energy_eV_per_atom": -0.75, "structure_is_from": "the Materials Project"}, {"formula": "CaPdSn", "space_group": "Pnma", "share_of_atoms": 0.429, "formation_energy_eV_per_atom": -0.843, "structure_is_from": "the Materials Project"}], "energy_above_that_mixture_meV_per_atom": -6}, "structure": {"cell": {"a": 11.242, "b": 4.692, "c": 15.227, "beta": 109.42}, "sites": [["Ca", "4i", 0.0318, 0, 0.3849], ["Ca", "4i", 0.0968, 0, 0.9192], ["Ca", "4i", 0.2398, 0, 0.2349], ["Pd", "4i", 0.2548, 0, 0.6055], ["Sn", "4i", 0.3567, 0, 0.4593], ["Sn", "4i", 0.3829, 0, 0.9224], ["Sn", "4i", 0.4672, 0, 0.761]], "relaxed_in": "r²SCAN", "before_relaxation": {"source": "a calculated one from the Alexandria database", "space_group": "C2/m", "cell": {"a": 11.282, "b": 4.693, "c": 15.322, "beta": 109.13}, "sites": [["Ca", "4i", 0.0306, 0, 0.3847], ["Ca", "4i", 0.097, 0, 0.9191], ["Ca", "4i", 0.239, 0, 0.2357], ["Pd", "4i", 0.256, 0, 0.6081], ["Sn", "4i", 0.3566, 0, 0.4601], ["Sn", "4i", 0.3825, 0, 0.9228], ["Sn", "4i", 0.4696, 0, 0.7617]]}}, "notes_on_the_results": {"notes": ["The relaxed crystal is itself among the listed phases, one from Alexandria.", "No moments survive from a start with parallel spins.", "Its electrons could fill whole bands, but these overlap the next by at least 1.46 eV."]}, "run_times": {"relaxation_and_ground_state": ["The learned potential PET-MAD, first guess at the structure, which DFT may not use (14 atoms): 15 s on 4 vCPUs (AMD EPYC).", "r²SCAN single point (14 atoms, 30 k-points, spin-polarised): 30 s on 4 vCPUs (AMD EPYC).", "r²SCAN single point, 3 runs (14 atoms): from 9 s (120 k-points, light settings) to 21 s (288 k-points) on 16 vCPUs (AMD EPYC), summing to 46 s.", "r²SCAN relaxation, 2 runs (14 atoms): 24 s (120 k-points, 6 steps) and 40 s (288 k-points, 5 steps) on 16 vCPUs (AMD EPYC).", "r²SCAN single point with band energies (14 atoms, 144 k-points, bands at 178 k-points): 31 s on 16 vCPUs (AMD EPYC).", "r²SCAN single point with density of states (14 atoms, 54 k-points, 432-point k-mesh for the density of states): 24 s on 16 vCPUs (AMD EPYC).", "r²SCAN+SOC single point with density of states (14 atoms, 54 k-points, 432-point k-mesh for the density of states): 74 s on 16 vCPUs (AMD EPYC).", "Together these used 67 vCPU-minutes."]}}